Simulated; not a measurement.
{"formula": "Mg2MnRhAs2", "space_group": "Ibam", "property": "electric field gradients and quadrupole couplings", "method": {"name": "r²SCAN", "program": "dft", "known_error": "In our tests on 74 crystals, none a known magnet or with a U, 83 quadrupole couplings lay typically 10% from the measured ones, but small ones can be far off, and in four salts with nearly degenerate d orbitals Fe's Mössbauer splittings were mostly 1.6 to 3 times too large."}, "notes": ["The gradients are for atoms at rest. Vzz is the tensor's principal value of largest size. A coupling is the size of eQVzz/h, for the isotope's tabulated quadrupole moment Q (Stone, IAEA, INDC(NDS)-0833, 2021).", "The remaining notes are on the crystal's structure and ground state.", "r²SCAN can give a metal moments that are too large, or that the real one lacks, and can choose the wrong order."], "caution": "Some of these results are doubtful; see the notes after them.", "values": {"sites": {"Mg": {"Vzz_1e21_V_per_m2": -1.45, "asymmetry": 0.02, "isotope": "25Mg", "quadrupole_coupling_size_MHz": 6.95, "highest_NQR_line_MHz": 2.09}, "Mn": {"Vzz_1e21_V_per_m2": 1.36, "asymmetry": 0.44, "isotope": "55Mn", "quadrupole_coupling_size_MHz": 10.9, "highest_NQR_line_MHz": 3.15}, "Rh": {"Vzz_1e21_V_per_m2": -1.94, "asymmetry": 0.99}, "As": {"Vzz_1e21_V_per_m2": -9.42, "asymmetry": 0.09, "Vzz_axis": "at 36° to its shortest bond (to Mn)", "isotope": "75As", "quadrupole_coupling_size_MHz": 70.9, "highest_NQR_line_MHz": 35.5}}}, "structure": {"cell": {"a": 5.599, "b": 12.639, "c": 5.774}, "sites": [["Mg", "8j", 0.2236, 0.3395, 0], ["Mn", "4a", 0, 0, 0.25], ["Rh", "4b", 0.5, 0, 0.25], ["As", "8j", 0.231, 0.1283, 0]], "relaxed_in": "r²SCAN", "starting_structure": "a calculated one from the Alexandria database"}, "ground_state": {"method": "r²SCAN", "program": "dft", "energy_above_hull_meV_per_atom": 74, "magnetic_order": "antiferromagnetic"}, "notes_on_the_results": {"notes": ["Among the atoms of As, Vzz lies along 2 different directions.", "By Löwdin's projections, As's p orbital along the axis of Vzz holds 1.56 electrons, and the two across it 1.45 each on average. These counts move charge from anions to cations, so they compare only between sites with like neighbours, and to about 0.03 electron. In our tests an imbalance of under 0.2 electron followed the gradient poorly.", "At Mg, Mn and Rh, a coarser mesh of k-points may change the gradient by up to a quarter, or by 0.04 × 10²¹ V/m² where it is small.", "The gradients are those of the magnetic state, whose order, uneven filling of the orbitals or slight distortion can give a site a gradient or an asymmetry that the structure's symmetry forbids. Where it makes a site's atoms differ, the largest is given. Vzz runs from −9.42 to −9.13 at As. An NQR line leaves out the hyperfine field of that order, which would split it.", "Where the asymmetry is near 1, Vzz's sign and axis say little."]}, "run_times": {"this_property": ["r²SCAN single point with electric field gradients, 2 runs (24 atoms, spin-polarised): 81 s (240 k-points) and 4.8 min (480 k-points) on 16 vCPUs (Intel Xeon).", "r²SCAN single point (24 atoms, 240 k-points, spin-polarised): 3.3 min on 16 vCPUs (Intel Xeon).", "Together these used 2.5 vCPU-hours."]}}